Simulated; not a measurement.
{"formula": "Th5GeSe4", "space_group": "Immm", "property": "electric field gradients and quadrupole couplings", "method": {"name": "r²SCAN+rVV10", "program": "dft", "known_error": "In our tests on 74 crystals, 83 quadrupole couplings of various elements lay typically 10% from the measured ones, and within 25% four times in five, though small ones can be far off."}, "notes": ["The gradients are for atoms at rest. Vzz is the tensor's principal value of largest size. A coupling is the size of eQVzz/h, for the isotope's tabulated quadrupole moment Q (Stone, IAEA, INDC(NDS)-0833, 2021). A site's number counts its element's sites in the structure's order.", "Spin–orbit coupling is left out, which can move the gradients at and beside Th. In our tests it moved some heavy elements' by next to nothing, and Bi's in Bi₂Se₃ by over half.", "We haven't compared a gradient at Th1, Th2 and Th3 with measurement, so the known error doesn't cover it."], "caution": "Some of these results are doubtful; see the notes after them.", "values": {"sites": {"Th1": {"Vzz_1e21_V_per_m2": -23.6, "asymmetry": 0.05, "isotope": "229Th", "quadrupole_coupling_size_MHz": 1777, "highest_NQR_line_MHz": 533}, "Th2": {"Vzz_1e21_V_per_m2": 0.96, "asymmetry": 0.96, "isotope": "229Th", "quadrupole_coupling_size_MHz": 71.8, "highest_NQR_line_MHz": 19.1}, "Th3": {"Vzz_1e21_V_per_m2": 8.95, "asymmetry": 0.35, "isotope": "229Th", "quadrupole_coupling_size_MHz": 673, "highest_NQR_line_MHz": 197}, "Ge": {"Vzz_1e21_V_per_m2": 2.37, "asymmetry": 0.33, "Vzz_axis": "along b (towards a neighbouring Th)", "isotope": "73Ge", "quadrupole_coupling_size_MHz": 11.2, "highest_NQR_line_MHz": 1.86}, "Se1": {"Vzz_1e21_V_per_m2": -1.36, "asymmetry": 0.34}, "Se2": {"Vzz_1e21_V_per_m2": -0.86, "asymmetry": 0.45}}}, "structure": {"cell": {"a": 4.247, "b": 5.95, "c": 20.898}, "sites": [["Th", "2a", 0, 0, 0], ["Th", "4i", 0, 0, 0.2011], ["Th", "4i", 0, 0, 0.4015], ["Ge", "2d", 0.5, 0, 0.5], ["Se", "4j", 0.5, 0, 0.1005], ["Se", "4j", 0.5, 0, 0.3]], "relaxed_in": "r²SCAN+rVV10", "starting_structure": "a calculated one from the Alexandria database"}, "ground_state": {"method": "r²SCAN+rVV10", "program": "dft", "energy_above_hull_meV_per_atom": 5, "magnetic_order": "none"}, "notes_on_the_results": {"notes": ["By Löwdin's projections, Ge's p orbital along the axis of Vzz holds 1.04 electrons, and the two across it 1.07 each on average. These counts move charge from anions to cations, so they compare only between sites with like neighbours, and to about 0.03 electron. In our tests an imbalance of under 0.2 electron followed the gradient poorly.", "At Th1, Th2, Th3, Se1 and Se2, a coarser mesh of k-points may change the gradient by up to a quarter, or by 0.04 × 10²¹ V/m² where it is small.", "Where the asymmetry is near 1, Vzz's sign and axis say little."]}, "run_times": {"this_property": ["r²SCAN+rVV10 single point with electric field gradients, 2 runs (10 atoms): 25 s (675 k-points) and 42 s (1,620 k-points) on 16 vCPUs (Intel Xeon).", "r²SCAN+rVV10 single point (10 atoms, 336 k-points): 18 s on 16 vCPUs (Intel Xeon).", "Together these used 23 vCPU-minutes."]}}